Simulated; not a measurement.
{"formula": "C14H14N4O3", "space_group": "P-1", "property": "electric field gradients and quadrupole couplings", "method": {"name": "r²SCAN+rVV10", "program": "dft", "known_error": "In our tests on 74 crystals, 83 quadrupole couplings of various elements lay typically 10% from the measured ones, and within 25% four times in five, though small ones can be far off."}, "notes": ["The gradients are for atoms at rest. Vzz is the tensor's principal value of largest size. A coupling is the size of eQVzz/h, for the isotope's tabulated quadrupole moment Q (Stone, IAEA, INDC(NDS)-0833, 2021). A site's number counts its element's sites in the structure's order.", "Our tests had no ²H, and no ¹⁴N in a molecule. Where water or a CH₃, NH₃ or NH₄ group turns, a measured coupling is an average, and can be far smaller."], "caution": "The crystal's structure or ground state is in some doubt; see the notes after the results.", "structure": {"cell": {"a": 6.586, "b": 7.177, "c": 13.981, "alpha": 99.23, "beta": 101.98, "gamma": 91.65}, "sites": [["C", "2i", 0.0307, 0.1504, 0.2374], ["C", "2i", 0.0524, 0.6708, 0.3183], ["C", "2i", 0.0655, 0.6372, 0.2196], ["C", "2i", 0.0665, 0.1725, 0.3417], ["C", "2i", 0.1829, 0.0772, 0.1893], ["C", "2i", 0.2002, 0.8253, 0.915], ["C", "2i", 0.2211, 0.6299, 0.3887], ["C", "2i", 0.2371, 0.5632, 0.1869], ["C", "2i", 0.2542, 0.1251, 0.3957], ["C", "2i", 0.3698, 0.0283, 0.2439], ["C", "2i", 0.3961, 0.5563, 0.3578], ["C", "2i", 0.403, 0.5232, 0.258], ["C", "2i", 0.4089, 0.751, 0.9507], ["C", "2i", 0.4052, 0.0526, 0.3466], ["H", "2i", 0.0841, 0.2708, 0.6602], ["H", "2i", 0.0782, 0.7527, 0.9404], ["H", "2i", 0.1567, 0.0587, 0.1093], ["H", "2i", 0.201, 0.9778, 0.9413], ["H", "2i", 0.2234, 0.7182, 0.6567], ["H", "2i", 0.2381, 0.5383, 0.1086], ["H", "2i", 0.2802, 0.1465, 0.4758], ["H", "2i", 0.4064, 0.5978, 0.9288], ["H", "2i", 0.4523, 0.7825, 0.0316], ["H", "2i", 0.4872, 0.9704, 0.2058], ["H", "2i", 0.4498, 0.9857, 0.6109], ["H", "2i", 0.5296, 0.816, 0.9216], ["H", "2i", 0.4612, 0.5348, 0.7649], ["H", "2i", 0.5242, 0.5225, 0.4136], ["O", "2i", 0.0977, 0.3397, 0.9409], ["O", "2i", 0.1546, 0.7937, 0.8082], ["O", "2i", 0.2587, 0.2477, 0.8233], ["N", "2i", 0.0743, 0.7306, 0.517], ["N", "2i", 0.0906, 0.7542, 0.6137], ["N", "2i", 0.1085, 0.3138, 0.853], ["N", "2i", 0.2311, 0.6561, 0.491]], "relaxed_in": "r²SCAN+rVV10", "starting_structure": "a measured one from the Crystallography Open Database"}, "values": {"sites": {"C1": {"Vzz_1e21_V_per_m2": -2.96, "asymmetry": 0.49}, "C2": {"Vzz_1e21_V_per_m2": 2.78, "asymmetry": 0.27}, "C3": {"Vzz_1e21_V_per_m2": -3.09, "asymmetry": 0.73}, "C4": {"Vzz_1e21_V_per_m2": -2.49, "asymmetry": 0.47}, "C5": {"Vzz_1e21_V_per_m2": 1.83, "asymmetry": 0.38}, "C6": {"Vzz_1e21_V_per_m2": 4.69, "asymmetry": 0.08}, "C7": {"Vzz_1e21_V_per_m2": -2.47, "asymmetry": 0.68}, "C8": {"Vzz_1e21_V_per_m2": 2.98, "asymmetry": 0.31}, "C9": {"Vzz_1e21_V_per_m2": 2.23, "asymmetry": 0.39}, "C10": {"Vzz_1e21_V_per_m2": 2.76, "asymmetry": 0.13}, "C11": {"Vzz_1e21_V_per_m2": 3.53, "asymmetry": 0.15}, "C12": {"Vzz_1e21_V_per_m2": 3.01, "asymmetry": 0.08}, "C13": {"Vzz_1e21_V_per_m2": 0.69, "asymmetry": 0.22}, "C14": {"Vzz_1e21_V_per_m2": 2.52, "asymmetry": 0.19}, "H1": {"Vzz_1e21_V_per_m2": 2.9, "asymmetry": 0.03, "isotope": "2H", "quadrupole_coupling_size_MHz": 0.2, "highest_NQR_line_MHz": 0.152}, "H2": {"Vzz_1e21_V_per_m2": 2.6, "asymmetry": 0.06, "isotope": "2H", "quadrupole_coupling_size_MHz": 0.179, "highest_NQR_line_MHz": 0.137}, "H3": {"Vzz_1e21_V_per_m2": 2.94, "asymmetry": 0.09, "isotope": "2H", "quadrupole_coupling_size_MHz": 0.203, "highest_NQR_line_MHz": 0.157}, "H4": {"Vzz_1e21_V_per_m2": 2.6, "asymmetry": 0.08, "isotope": "2H", "quadrupole_coupling_size_MHz": 0.179, "highest_NQR_line_MHz": 0.138}, "H5": {"Vzz_1e21_V_per_m2": 3.37, "asymmetry": 0.17, "isotope": "2H", "quadrupole_coupling_size_MHz": 0.233, "highest_NQR_line_MHz": 0.184}, "H6": {"Vzz_1e21_V_per_m2": 2.85, "asymmetry": 0.05, "isotope": "2H", "quadrupole_coupling_size_MHz": 0.197, "highest_NQR_line_MHz": 0.15}, "H7": {"Vzz_1e21_V_per_m2": 2.93, "asymmetry": 0.06, "isotope": "2H", "quadrupole_coupling_size_MHz": 0.202, "highest_NQR_line_MHz": 0.155}, "H8": {"Vzz_1e21_V_per_m2": 2.8, "asymmetry": 0.03, "isotope": "2H", "quadrupole_coupling_size_MHz": 0.194, "highest_NQR_line_MHz": 0.147}, "H9": {"Vzz_1e21_V_per_m2": 2.78, "asymmetry": 0.02, "isotope": "2H", "quadrupole_coupling_size_MHz": 0.192, "highest_NQR_line_MHz": 0.145}, "H10": {"Vzz_1e21_V_per_m2": 2.86, "asymmetry": 0.08, "isotope": "2H", "quadrupole_coupling_size_MHz": 0.198, "highest_NQR_line_MHz": 0.152}, "H11": {"Vzz_1e21_V_per_m2": 2.94, "asymmetry": 0.07, "isotope": "2H", "quadrupole_coupling_size_MHz": 0.203, "highest_NQR_line_MHz": 0.156}, "H12": {"Vzz_1e21_V_per_m2": 2.83, "asymmetry": 0.02, "isotope": "2H", "quadrupole_coupling_size_MHz": 0.196, "highest_NQR_line_MHz": 0.148}, "H13": {"Vzz_1e21_V_per_m2": 2.88, "asymmetry": 0.07, "isotope": "2H", "quadrupole_coupling_size_MHz": 0.199, "highest_NQR_line_MHz": 0.153}, "H14": {"Vzz_1e21_V_per_m2": 2.7, "asymmetry": 0.07, "isotope": "2H", "quadrupole_coupling_size_MHz": 0.186, "highest_NQR_line_MHz": 0.143}, "O1": {"Vzz_1e21_V_per_m2": -22.3, "asymmetry": 0.67, "isotope": "17O", "quadrupole_coupling_size_MHz": 13.8, "highest_NQR_line_MHz": 3.85}, "O2": {"Vzz_1e21_V_per_m2": 16.9, "asymmetry": 0.76, "isotope": "17O", "quadrupole_coupling_size_MHz": 10.5, "highest_NQR_line_MHz": 2.88}, "O3": {"Vzz_1e21_V_per_m2": -22.1, "asymmetry": 0.67, "isotope": "17O", "quadrupole_coupling_size_MHz": 13.7, "highest_NQR_line_MHz": 3.83}, "N1": {"Vzz_1e21_V_per_m2": -10.8, "asymmetry": 0.03, "Vzz_axis": "at 47° to its shortest bond (to N)", "isotope": "14N", "quadrupole_coupling_size_MHz": 5.36, "highest_NQR_line_MHz": 4.07}, "N2": {"Vzz_1e21_V_per_m2": -8.2, "asymmetry": 0.52, "Vzz_axis": "at 90° to the line to its nearest atom, an H", "isotope": "14N", "quadrupole_coupling_size_MHz": 4.05, "highest_NQR_line_MHz": 3.57}, "N3": {"Vzz_1e21_V_per_m2": -2.69, "asymmetry": 0.03, "Vzz_axis": "at 62° to its shortest bond (to O)", "isotope": "14N", "quadrupole_coupling_size_MHz": 1.33, "highest_NQR_line_MHz": 1.01}, "N4": {"Vzz_1e21_V_per_m2": -8.35, "asymmetry": 0.36, "Vzz_axis": "at 62° to its shortest bond (to N)", "isotope": "14N", "quadrupole_coupling_size_MHz": 4.13, "highest_NQR_line_MHz": 3.46}}}, "ground_state": {"method": "r²SCAN+rVV10", "program": "dft", "energy_above_hull_meV_per_atom": 351, "magnetic_order": "none"}, "notes_on_the_results": {"notes": ["By Löwdin's projections, N1's p orbital along the axis of Vzz holds 1.49 electrons, and the two across it 1.03 each on average; N2's p orbital along the axis of Vzz holds 1.55 electrons, and the two across it 1.17 each on average; N4's p orbital along the axis of Vzz holds 1.53 electrons, and the two across it 1.12 each on average. These counts move charge from anions to cations, so they compare only between sites with like neighbours, and to about 0.03 electron. In our tests such counts followed large changes of a gradient, but not always those of about 10%.", "The remaining notes are on the crystal's structure and ground state.", "Its volume ends 8% smaller than in the measured structure from which it began. The calculation leaves out thermal and zero-point expansion.", "In our tests on crystals of molecules, so narrow a gap in r²SCAN+rVV10 was typically 25 to 40% narrower than HSE06's, which may itself be too narrow."]}, "run_times": {"this_property": ["r²SCAN+rVV10 single point with electric field gradients (70 atoms, 72 k-points): 25 s on 16 vCPUs (AMD EPYC).", "r²SCAN+rVV10 single point (70 atoms, 72 k-points): 65 s on 16 vCPUs (Intel Xeon).", "Together these used 24 vCPU-minutes."]}}